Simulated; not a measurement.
{"formula": "CaLaCu4", "space_group": "Immm", "property": "orbital make-up of the electronic states", "method": {"name": "r²SCAN, with Löwdin's projections of the states", "program": "our DFT code", "known_error": "In our tests on 61 crystals, our DFT code and VASP agreed within 0.05 eV on a centre and 1 point on a share nine times in ten, but another choice of orbitals often changes a share by 10 to 60% of itself, and typically moves a centre by 0.1 eV, or by 0.3 for an early metal's d and 0.7 for a metal's p."}, "notes": ["Our DFT code projects the states on free atoms' orbitals, made orthogonal by Löwdin's method, and our own script averages over energy, so counts and shares are approximate.", "A shell's centre is the mean energy of the middle 80% of its filled states, over all its element's atoms, and its marks are the means around their 10% and 90% points. Its count includes its share of the bonds, so a formally empty shell has one too.", "Energies are from the Fermi level, and states are counted down to −12 eV, or −17 for La 5d. A shell may have gaps between its marks, so its centre is a mean and needn't be a level. Weight in a distant band can pull a mark far out, and the centre too.", "Densities of states are of both spins, and are converged to about 5%, except beside narrow peaks and in dips. Those at the Fermi level are averaged over about 0.1 eV, so beside a steep edge they take in its tail.", "The empty d shell of Ca is projected on for the shares, and not for the counts.", "The d shells of Ca and La are wide enough to take in part of the neighbours' states, so their weight in the filled states and at the Fermi level can be too high.", "The f shell of La is empty in the free atom, so its count is mixed in from other states, and its weight in the filled states and at the Fermi level depends much on the projection."], "caution": "Some of these results are doubtful; see the notes after them.", "structure": {"cell": {"a": 4.227, "b": 7.296, "c": 7.801}, "sites": [["Ca", "2a", 0, 0, 0], ["La", "2c", 0.5, 0.5, 0], ["Cu", "8l", 0, 0.3332, 0.249]], "relaxed_in": "r²SCAN", "starting_structure": "a calculated one from the Alexandria database"}, "values": {"filled_shells": {"La 5d": {"electrons_per_atom": 2.6, "centre_eV": -2.37, "lower_mark_eV": -4.7, "upper_mark_eV": -0.2}, "La 4f": {"electrons_per_atom": 0.2, "centre_eV": -2.03, "lower_mark_eV": -3.8, "upper_mark_eV": -0.2}, "Cu 3d": {"electrons_per_atom": 9.8, "centre_eV": -3.14, "lower_mark_eV": -3.9, "upper_mark_eV": -2.3}}, "states_at_the_fermi_level_per_eV_per_atom": 0.6, "mean_states_per_eV_per_atom_in_ranges_from_the_fermi_level": {"−1.5 to 0 eV": 0.39, "−0.3 to 0 eV": 0.48, "0 to 0.3 eV": 0.65, "0 to 1.5 eV": 0.74}, "shares_at_the_fermi_level_percent": {"La 5d": 36, "Ca 3d": 13, "Cu 3d": 8, "La 4f": 3, "the rest": 40}, "states_at_the_fermi_level_per_eV_per_atom_of_its_element": {"Ca 3d": 0.46, "La 5d": 1.3, "La 4f": 0.12, "Cu 3d": 0.071}}, "ground_state": {"method": "r²SCAN", "program": "our DFT code", "energy_above_hull_meV_per_atom": 16, "magnetic_order": "none"}, "notes_on_the_results": {"notes": ["Within 1.5 eV of the Fermi level the density of states, per eV and atom and averaged over about 0.1 eV, is highest (1.00) at the upper end of that range. Within 1.5 eV of the Fermi level it is lowest (0.31) at −0.60 eV.", "The rest of the states lies in shells that aren't named, such as most elements' outer s, or in no orbital, as between the atoms. At the Fermi level it is so large that the named shells are a poor description. Most metals' empty p shells aren't projected on, so their neighbours' counts and shares take in part of that weight."]}, "run_times": {"this_property": ["Our DFT code, r²SCAN single point with density of states, 2 runs (6 atoms, 10×10×10 k-mesh, 18×18×18 k-mesh for the density of states): 25 to 31 s each on 16 vCPUs (AMD EPYC).", "Of these, the runs added for the analysis of the shells (methods run: r²SCAN) used 6.7 vCPU-minutes.", "Of these, the runs added for the analysis of the Fermi level (methods run: r²SCAN) used 8.3 vCPU-minutes.", "A calculation may also rest on runs that weren't added for it."]}}